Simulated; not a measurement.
{"formula": "TiTa14Nb", "space_group": "Cmmm", "property": "Bader charges", "method": {"name": "r²SCAN, with Bader's analysis of the density", "program": "our DFT code", "known_error": "In our tests on over 100 crystals, our DFT code's and VASP's mean charges of an element differed by 0.01 e in the median, and by about 0.3 e at most, in perchlorates, where our DFT code's match a calculation with all the electrons."}, "notes": ["Sites are numbered by element in the order of the structure's list, and are given only where an element's atoms differ by 0.05 e or more.", "A Bader charge is not an oxidation state: in a salt it's usually smaller, and in an alloy it also counts how the atoms share the space.", "Our own script averages the atoms' charges, and gives any maximum of the density on a bond between two like atoms of a non-metal or metalloid to those atoms.", "Electrons between the atoms, as in an electride, count as an atom's unless the density has a maximum there.", "The values leave out spin–orbit coupling."], "structure": {"cell": {"a": 6.609, "b": 9.333, "c": 9.328}, "sites": [["Ti", "2a", 0, 0, 0], ["Ta", "2c", 0.5, 0, 0.5], ["Ta", "2d", 0, 0, 0.5], ["Ta", "4e", 0.25, 0.25, 0], ["Ta", "4f", 0.25, 0.25, 0.5], ["Ta", "8n", 0, 0.2458, 0.2496], ["Ta", "8o", 0.2534, 0, 0.249], ["Nb", "2b", 0.5, 0, 0]], "relaxed_in": "r²SCAN", "starting_structure": "a calculated one from the Alexandria database"}, "values": {"mean_charges_e": {"Ti": 1.06, "Ta": -0.08, "Nb": 0.03}, "charges_of_unlike_sites_e": {"Ta1": -0.02, "Ta2": 0.05, "Ta3": -0.2, "Ta4": 0.01, "Ta5": -0.09, "Ta6": -0.09}, "mean_basin_volumes_Å3": {"Ti": 11.2, "Ta": 18.5, "Nb": 17.4}}, "ground_state": {"method": "r²SCAN", "program": "our DFT code", "energy_above_hull_meV_per_atom": 21, "magnetic_order": "none"}, "run_times": {"this_property": ["Our DFT code, r²SCAN single point with Bader charges (16 atoms, 800 k-points): 44 s on 16 vCPUs (AMD EPYC)."]}}